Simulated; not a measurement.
{"series": "exchange with a surface group, as a guest atom changes (reaction: NH₃(g) + CH₃* → NH₂* + CH₄(g); crystal: GaN; face: (0001); cover of the other sites: H; other atom's group: H; at a surface Ga atom, with one top atom in four uncovered)", "what_changes": "a guest atom", "about": "These values are gathered from the members' own records, and the series may have further members that aren't given here. A pair of members is compared in the methods that have both. The methods disagree on it if two put it in opposite orders, each by more than any stated margin, and it's otherwise too close to tell if one is within that margin. Signs are counted likewise. A percentage is null where the mean size is within the margin. Agreement between methods doesn't show that they're right.", "quantities": [{"quantity": "the barrier from the lowest earlier minimum on the surface to the saddle, in eV", "methods_and_checks": ["Plane-wave PAW DFT on slabs in the DFT code, with no zero-point terms. A learned potential proposed the structures, r²SCAN+rVV10 converged them, and any other method is a single point on those. This sort of step hasn't been checked against measurements. Where 17 of our saddles' energies from the gas were set against experiments, mostly for small molecules on silicon and metals, r²SCAN+rVV10 was off by 0.38 eV on average (70% of their mean size), and too low in 16. On the same structures the error was 0.30 eV (55%) in rev-vdW-DF2, 0.28 eV (51%) in RPBE. RPBE has no dispersion term, so can put a state that dispersion binds, as it does a large adsorbed molecule, far too high. The methods' agreement is therefore also counted without it."], "members": [{"member": "none", "note": "Its own record lists a doubt.", "r²SCAN+rVV10": 1.5, "HSE06-D3(BJ)": 1.57, "rev-vdW-DF2": 1.45, "RPBE": 1.49, "ωB97M-V": 1.68}, {"member": "with one Al atom in the nearest like top site that isn't bonded to the site", "note": "Its own record lists a doubt.", "r²SCAN+rVV10": 1.53, "HSE06-D3(BJ)": 1.6, "rev-vdW-DF2": 1.47, "RPBE": 1.51, "ωB97M-V": 1.71}, {"member": "with one In atom in the nearest like top site that isn't bonded to the site", "note": "Its own record lists a doubt.", "r²SCAN+rVV10": 1.49, "HSE06-D3(BJ)": 1.57, "rev-vdW-DF2": 1.44, "RPBE": 1.48, "ωB97M-V": 1.68}, {"member": "with one Mg atom in the nearest like top site that isn't bonded to the site", "note": "Other bonds changed too, so its value isn't this step's."}, {"member": "with one Sc atom in the nearest like top site that isn't bonded to the site", "note": "Its own record lists a doubt. It counts from the gas bound at another site.", "r²SCAN+rVV10": 1.62, "HSE06-D3(BJ)": 1.69, "rev-vdW-DF2": 1.58, "RPBE": 1.62, "ωB97M-V": 1.76}, {"member": "with one Si atom in the nearest like top site that isn't bonded to the site", "r²SCAN+rVV10": 1.46, "HSE06-D3(BJ)": 1.54, "rev-vdW-DF2": 1.42, "RPBE": 1.46, "ωB97M-V": 1.66}], "agreement": {"margin": 0.03, "all methods but RPBE": {"on_each_member's_sign": {"agree": 5, "disagree": 0}, "on_each_pair's_order": {"agree": 5, "disagree": 0, "too_close_to_tell": 5}}, "all methods": {"on_each_member's_sign": {"agree": 5, "disagree": 0}, "on_each_pair's_order": {"agree": 5, "disagree": 0, "too_close_to_tell": 5}}, "HSE06-D3(BJ) against r²SCAN+rVV10": {"on_each_member's_sign": {"agree": 5, "disagree": 0}, "on_each_pair's_order": {"agree": 5, "disagree": 0, "too_close_to_tell": 5}, "mean_difference": 0.074, "mean_absolute_difference_as_percent_of_the_mean_size": 4.9, "mean_absolute_difference_in_changes_between_members_as_percent_of_their_mean_size": 8.3}, "rev-vdW-DF2 against r²SCAN+rVV10": {"on_each_member's_sign": {"agree": 5, "disagree": 0}, "on_each_pair's_order": {"agree": 5, "disagree": 0, "too_close_to_tell": 5}, "mean_difference": -0.048, "mean_absolute_difference_as_percent_of_the_mean_size": 3.2, "mean_absolute_difference_in_changes_between_members_as_percent_of_their_mean_size": 13.9}, "ωB97M-V against r²SCAN+rVV10": {"on_each_member's_sign": {"agree": 5, "disagree": 0}, "on_each_pair's_order": {"agree": 5, "disagree": 0, "too_close_to_tell": 5}, "mean_difference": 0.178, "mean_absolute_difference_as_percent_of_the_mean_size": 11.7, "mean_absolute_difference_in_changes_between_members_as_percent_of_their_mean_size": 36.1}, "RPBE against r²SCAN+rVV10": {"on_each_member's_sign": {"agree": 5, "disagree": 0}, "on_each_pair's_order": {"agree": 5, "disagree": 0, "too_close_to_tell": 5}, "mean_difference": -0.008, "mean_absolute_difference_as_percent_of_the_mean_size": 0.5, "mean_absolute_difference_in_changes_between_members_as_percent_of_their_mean_size": 13.9}}}, {"quantity": "the largest rise on the whole way from the reactants to the products, any desorption included, in eV", "methods_and_checks": ["Plane-wave PAW DFT on slabs in the DFT code, with no zero-point terms. A learned potential proposed the structures, r²SCAN+rVV10 converged them, and any other method is a single point on those. This sort of step hasn't been checked against measurements. Where 17 of our saddles' energies from the gas were set against experiments, mostly for small molecules on silicon and metals, r²SCAN+rVV10 was off by 0.38 eV on average (70% of their mean size), and too low in 16. On the same structures the error was 0.30 eV (55%) in rev-vdW-DF2, 0.28 eV (51%) in RPBE. RPBE has no dispersion term, so can put a state that dispersion binds, as it does a large adsorbed molecule, far too high. The methods' agreement is therefore also counted without it."], "members": [{"member": "none", "note": "Its own record lists a doubt.", "r²SCAN+rVV10": 1.5, "HSE06-D3(BJ)": 1.57, "rev-vdW-DF2": 1.45, "RPBE": 1.49, "ωB97M-V": 1.68}, {"member": "with one Al atom in the nearest like top site that isn't bonded to the site", "note": "Its own record lists a doubt.", "r²SCAN+rVV10": 1.53, "HSE06-D3(BJ)": 1.6, "rev-vdW-DF2": 1.47, "RPBE": 1.51, "ωB97M-V": 1.71}, {"member": "with one In atom in the nearest like top site that isn't bonded to the site", "note": "Its own record lists a doubt.", "r²SCAN+rVV10": 1.49, "HSE06-D3(BJ)": 1.57, "rev-vdW-DF2": 1.44, "RPBE": 1.48, "ωB97M-V": 1.68}, {"member": "with one Mg atom in the nearest like top site that isn't bonded to the site", "note": "Other bonds changed too, so its value isn't this step's."}, {"member": "with one Sc atom in the nearest like top site that isn't bonded to the site", "note": "Its own record lists a doubt. It counts from the gas bound at another site.", "r²SCAN+rVV10": 1.62, "HSE06-D3(BJ)": 1.69, "rev-vdW-DF2": 1.58, "RPBE": 1.62, "ωB97M-V": 1.76}, {"member": "with one Si atom in the nearest like top site that isn't bonded to the site", "r²SCAN+rVV10": 1.46, "HSE06-D3(BJ)": 1.54, "rev-vdW-DF2": 1.42, "RPBE": 1.46, "ωB97M-V": 1.66}], "agreement": {"margin": 0.03, "all methods but RPBE": {"on_each_member's_sign": {"agree": 5, "disagree": 0}, "on_each_pair's_order": {"agree": 5, "disagree": 0, "too_close_to_tell": 5}}, "all methods": {"on_each_member's_sign": {"agree": 5, "disagree": 0}, "on_each_pair's_order": {"agree": 5, "disagree": 0, "too_close_to_tell": 5}}, "HSE06-D3(BJ) against r²SCAN+rVV10": {"on_each_member's_sign": {"agree": 5, "disagree": 0}, "on_each_pair's_order": {"agree": 5, "disagree": 0, "too_close_to_tell": 5}, "mean_difference": 0.074, "mean_absolute_difference_as_percent_of_the_mean_size": 4.9, "mean_absolute_difference_in_changes_between_members_as_percent_of_their_mean_size": 8.3}, "rev-vdW-DF2 against r²SCAN+rVV10": {"on_each_member's_sign": {"agree": 5, "disagree": 0}, "on_each_pair's_order": {"agree": 5, "disagree": 0, "too_close_to_tell": 5}, "mean_difference": -0.048, "mean_absolute_difference_as_percent_of_the_mean_size": 3.2, "mean_absolute_difference_in_changes_between_members_as_percent_of_their_mean_size": 13.9}, "ωB97M-V against r²SCAN+rVV10": {"on_each_member's_sign": {"agree": 5, "disagree": 0}, "on_each_pair's_order": {"agree": 5, "disagree": 0, "too_close_to_tell": 5}, "mean_difference": 0.178, "mean_absolute_difference_as_percent_of_the_mean_size": 11.7, "mean_absolute_difference_in_changes_between_members_as_percent_of_their_mean_size": 36.1}, "RPBE against r²SCAN+rVV10": {"on_each_member's_sign": {"agree": 5, "disagree": 0}, "on_each_pair's_order": {"agree": 5, "disagree": 0, "too_close_to_tell": 5}, "mean_difference": -0.008, "mean_absolute_difference_as_percent_of_the_mean_size": 0.5, "mean_absolute_difference_in_changes_between_members_as_percent_of_their_mean_size": 13.9}}}, {"quantity": "the saddle's energy from the gas, in eV", "methods_and_checks": ["Plane-wave PAW DFT on slabs in the DFT code, with no zero-point terms. A learned potential proposed the structures, r²SCAN+rVV10 converged them, and any other method is a single point on those. This sort of step hasn't been checked against measurements. Where 17 of our saddles' energies from the gas were set against experiments, mostly for small molecules on silicon and metals, r²SCAN+rVV10 was off by 0.38 eV on average (70% of their mean size), and too low in 16. On the same structures the error was 0.30 eV (55%) in rev-vdW-DF2, 0.28 eV (51%) in RPBE. RPBE has no dispersion term, so can put a state that dispersion binds, as it does a large adsorbed molecule, far too high. The methods' agreement is therefore also counted without it."], "members": [{"member": "none", "note": "Its own record lists a doubt.", "r²SCAN+rVV10": -0.47, "HSE06-D3(BJ)": -0.38, "rev-vdW-DF2": -0.28, "RPBE": 0.36, "ωB97M-V": -0.29}, {"member": "with one Al atom in the nearest like top site that isn't bonded to the site", "note": "Its own record lists a doubt.", "r²SCAN+rVV10": -0.5, "HSE06-D3(BJ)": -0.41, "rev-vdW-DF2": -0.32, "RPBE": 0.31, "ωB97M-V": -0.32}, {"member": "with one In atom in the nearest like top site that isn't bonded to the site", "note": "Its own record lists a doubt.", "r²SCAN+rVV10": -0.45, "HSE06-D3(BJ)": -0.37, "rev-vdW-DF2": -0.27, "RPBE": 0.36, "ωB97M-V": -0.28}, {"member": "with one Mg atom in the nearest like top site that isn't bonded to the site", "note": "Other bonds changed too, so its value isn't this step's."}, {"member": "with one Sc atom in the nearest like top site that isn't bonded to the site", "note": "Its value was withheld."}, {"member": "with one Si atom in the nearest like top site that isn't bonded to the site", "r²SCAN+rVV10": -0.49, "HSE06-D3(BJ)": -0.42, "rev-vdW-DF2": -0.3, "RPBE": 0.33, "ωB97M-V": -0.31}], "agreement": {"margin": 0.03, "all methods but RPBE": {"on_each_member's_sign": {"agree": 4, "disagree": 0}, "on_each_pair's_order": {"agree": 1, "disagree": 0, "too_close_to_tell": 5}}, "all methods": {"on_each_member's_sign": {"agree": 0, "disagree": 4}, "on_each_pair's_order": {"agree": 1, "disagree": 0, "too_close_to_tell": 5}}, "HSE06-D3(BJ) against r²SCAN+rVV10": {"on_each_member's_sign": {"agree": 4, "disagree": 0}, "on_each_pair's_order": {"agree": 2, "disagree": 0, "too_close_to_tell": 4}, "mean_difference": 0.0825, "mean_absolute_difference_as_percent_of_the_mean_size": 17.3, "mean_absolute_difference_in_changes_between_members_as_percent_of_their_mean_size": null}, "rev-vdW-DF2 against r²SCAN+rVV10": {"on_each_member's_sign": {"agree": 4, "disagree": 0}, "on_each_pair's_order": {"agree": 1, "disagree": 0, "too_close_to_tell": 5}, "mean_difference": 0.185, "mean_absolute_difference_as_percent_of_the_mean_size": 38.7, "mean_absolute_difference_in_changes_between_members_as_percent_of_their_mean_size": null}, "ωB97M-V against r²SCAN+rVV10": {"on_each_member's_sign": {"agree": 4, "disagree": 0}, "on_each_pair's_order": {"agree": 1, "disagree": 0, "too_close_to_tell": 5}, "mean_difference": 0.177, "mean_absolute_difference_as_percent_of_the_mean_size": 37.2, "mean_absolute_difference_in_changes_between_members_as_percent_of_their_mean_size": null}, "RPBE against r²SCAN+rVV10": {"on_each_member's_sign": {"agree": 0, "disagree": 4}, "on_each_pair's_order": {"agree": 1, "disagree": 0, "too_close_to_tell": 5}, "mean_difference": 0.818, "mean_absolute_difference_as_percent_of_the_mean_size": 171.2, "mean_absolute_difference_in_changes_between_members_as_percent_of_their_mean_size": null}}}, {"quantity": "the adsorption energy, in eV", "methods_and_checks": ["Plane-wave PAW DFT on slabs in the DFT code, with no zero-point terms. A learned potential proposed the structures, r²SCAN+rVV10 converged them, and any other method is a single point on those. This sort of step hasn't been checked against measurements. Where 17 of our saddles' energies from the gas were set against experiments, mostly for small molecules on silicon and metals, r²SCAN+rVV10 was off by 0.38 eV on average (70% of their mean size), and too low in 16. On the same structures the error was 0.30 eV (55%) in rev-vdW-DF2, 0.28 eV (51%) in RPBE. RPBE has no dispersion term, so can put a state that dispersion binds, as it does a large adsorbed molecule, far too high. The methods' agreement is therefore also counted without it."], "members": [{"member": "none", "note": "Its own record lists a doubt.", "r²SCAN+rVV10": -1.97, "HSE06-D3(BJ)": -1.95, "rev-vdW-DF2": -1.73, "RPBE": -1.13, "ωB97M-V": -1.98}, {"member": "with one Al atom in the nearest like top site that isn't bonded to the site", "note": "Its own record lists a doubt.", "r²SCAN+rVV10": -2.03, "HSE06-D3(BJ)": -2.01, "rev-vdW-DF2": -1.79, "RPBE": -1.19, "ωB97M-V": -2.03}, {"member": "with one In atom in the nearest like top site that isn't bonded to the site", "note": "Its own record lists a doubt.", "r²SCAN+rVV10": -1.95, "HSE06-D3(BJ)": -1.93, "rev-vdW-DF2": -1.71, "RPBE": -1.11, "ωB97M-V": -1.96}, {"member": "with one Mg atom in the nearest like top site that isn't bonded to the site", "note": "Other bonds changed too, so its value isn't this step's."}, {"member": "with one Sc atom in the nearest like top site that isn't bonded to the site", "note": "Its value was withheld."}, {"member": "with one Si atom in the nearest like top site that isn't bonded to the site", "r²SCAN+rVV10": -1.96, "HSE06-D3(BJ)": -1.96, "rev-vdW-DF2": -1.72, "RPBE": -1.13, "ωB97M-V": -1.97}], "agreement": {"margin": 0.03, "all methods but RPBE": {"on_each_member's_sign": {"agree": 4, "disagree": 0}, "on_each_pair's_order": {"agree": 3, "disagree": 0, "too_close_to_tell": 3}}, "all methods": {"on_each_member's_sign": {"agree": 4, "disagree": 0}, "on_each_pair's_order": {"agree": 3, "disagree": 0, "too_close_to_tell": 3}}, "HSE06-D3(BJ) against r²SCAN+rVV10": {"on_each_member's_sign": {"agree": 4, "disagree": 0}, "on_each_pair's_order": {"agree": 3, "disagree": 0, "too_close_to_tell": 3}, "mean_difference": 0.015, "mean_absolute_difference_as_percent_of_the_mean_size": 0.8, "mean_absolute_difference_in_changes_between_members_as_percent_of_their_mean_size": 24.0}, "rev-vdW-DF2 against r²SCAN+rVV10": {"on_each_member's_sign": {"agree": 4, "disagree": 0}, "on_each_pair's_order": {"agree": 3, "disagree": 0, "too_close_to_tell": 3}, "mean_difference": 0.24, "mean_absolute_difference_as_percent_of_the_mean_size": 12.1, "mean_absolute_difference_in_changes_between_members_as_percent_of_their_mean_size": 0.0}, "ωB97M-V against r²SCAN+rVV10": {"on_each_member's_sign": {"agree": 4, "disagree": 0}, "on_each_pair's_order": {"agree": 3, "disagree": 0, "too_close_to_tell": 3}, "mean_difference": -0.0075, "mean_absolute_difference_as_percent_of_the_mean_size": 0.4, "mean_absolute_difference_in_changes_between_members_as_percent_of_their_mean_size": 12.0}, "RPBE against r²SCAN+rVV10": {"on_each_member's_sign": {"agree": 4, "disagree": 0}, "on_each_pair's_order": {"agree": 3, "disagree": 0, "too_close_to_tell": 3}, "mean_difference": 0.837, "mean_absolute_difference_as_percent_of_the_mean_size": 42.4, "mean_absolute_difference_in_changes_between_members_as_percent_of_their_mean_size": 12.0}}}, {"quantity": "the reaction energy, in eV", "methods_and_checks": ["Plane-wave PAW DFT on slabs in the DFT code, with no zero-point terms. A learned potential proposed the structures, r²SCAN+rVV10 converged them, and any other method is a single point on those. This sort of step hasn't been checked against measurements. Where 17 of our saddles' energies from the gas were set against experiments, mostly for small molecules on silicon and metals, r²SCAN+rVV10 was off by 0.38 eV on average (70% of their mean size), and too low in 16. On the same structures the error was 0.30 eV (55%) in rev-vdW-DF2, 0.28 eV (51%) in RPBE. RPBE has no dispersion term, so can put a state that dispersion binds, as it does a large adsorbed molecule, far too high. The methods' agreement is therefore also counted without it."], "members": [{"member": "none", "note": "Its own record lists a doubt.", "r²SCAN+rVV10": -0.75, "HSE06-D3(BJ)": -0.67, "rev-vdW-DF2": -0.7, "RPBE": -0.61, "ωB97M-V": -0.68}, {"member": "with one Al atom in the nearest like top site that isn't bonded to the site", "note": "Its own record lists a doubt.", "r²SCAN+rVV10": -0.84, "HSE06-D3(BJ)": -0.77, "rev-vdW-DF2": -0.78, "RPBE": -0.69, "ωB97M-V": -0.77}, {"member": "with one In atom in the nearest like top site that isn't bonded to the site", "note": "Its own record lists a doubt.", "r²SCAN+rVV10": -0.79, "HSE06-D3(BJ)": -0.71, "rev-vdW-DF2": -0.74, "RPBE": -0.66, "ωB97M-V": -0.73}, {"member": "with one Mg atom in the nearest like top site that isn't bonded to the site", "note": "Other bonds changed too, so its value isn't this step's."}, {"member": "with one Sc atom in the nearest like top site that isn't bonded to the site", "note": "Its own record lists a doubt.", "r²SCAN+rVV10": -1.14, "HSE06-D3(BJ)": -1.1, "rev-vdW-DF2": -1.08, "RPBE": -1.03, "ωB97M-V": -1.16}, {"member": "with one Si atom in the nearest like top site that isn't bonded to the site", "r²SCAN+rVV10": -0.85, "HSE06-D3(BJ)": -0.79, "rev-vdW-DF2": -0.79, "RPBE": -0.7, "ωB97M-V": -0.79}], "agreement": {"margin": 0.03, "all methods but RPBE": {"on_each_member's_sign": {"agree": 5, "disagree": 0}, "on_each_pair's_order": {"agree": 9, "disagree": 0, "too_close_to_tell": 1}}, "all methods": {"on_each_member's_sign": {"agree": 5, "disagree": 0}, "on_each_pair's_order": {"agree": 8, "disagree": 0, "too_close_to_tell": 2}}, "HSE06-D3(BJ) against r²SCAN+rVV10": {"on_each_member's_sign": {"agree": 5, "disagree": 0}, "on_each_pair's_order": {"agree": 9, "disagree": 0, "too_close_to_tell": 1}, "mean_difference": 0.066, "mean_absolute_difference_as_percent_of_the_mean_size": 7.6, "mean_absolute_difference_in_changes_between_members_as_percent_of_their_mean_size": 11.9}, "rev-vdW-DF2 against r²SCAN+rVV10": {"on_each_member's_sign": {"agree": 5, "disagree": 0}, "on_each_pair's_order": {"agree": 9, "disagree": 0, "too_close_to_tell": 1}, "mean_difference": 0.056, "mean_absolute_difference_as_percent_of_the_mean_size": 6.4, "mean_absolute_difference_in_changes_between_members_as_percent_of_their_mean_size": 3.6}, "ωB97M-V against r²SCAN+rVV10": {"on_each_member's_sign": {"agree": 5, "disagree": 0}, "on_each_pair's_order": {"agree": 9, "disagree": 0, "too_close_to_tell": 1}, "mean_difference": 0.048, "mean_absolute_difference_as_percent_of_the_mean_size": 6.4, "mean_absolute_difference_in_changes_between_members_as_percent_of_their_mean_size": 22.6}, "RPBE against r²SCAN+rVV10": {"on_each_member's_sign": {"agree": 5, "disagree": 0}, "on_each_pair's_order": {"agree": 8, "disagree": 0, "too_close_to_tell": 2}, "mean_difference": 0.136, "mean_absolute_difference_as_percent_of_the_mean_size": 15.6, "mean_absolute_difference_in_changes_between_members_as_percent_of_their_mean_size": 11.9}}}]}